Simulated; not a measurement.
{"formula": "In2O3", "crystal": "In2O3", "space_group": "Ia-3", "property": "how much a point defect lowers the lattice thermal conductivity", "of": {"defect": "Er on In's site", "site": "24d (0.2838, 0, 0.25)", "charge": 2, "unpaired_electrons": 0, "guest's_distance_from_that_site_in_r²SCAN_Å": 0.22, "masses_amu": {"Er": 167.3, "In": 114.8}, "1e20_per_cm3_as_percent_of_the_atoms": 0.13}, "series": ["Defects on In's site in In2O3, at a charge of +2, as scatterers of heat", "Er on In's site in In2O3, at each charge, as a scatterer of heat", "Er on In's site in different crystals, at a charge of +2, as a scatterer of heat"], "method": {"programs": "VASP 6.6.1 for the forces, phono3py 4.13 for three-phonon scattering and the Boltzmann equation, FourPhonon 1.3 for four-phonon scattering, and our own scripts for the sum over the three lowest branches, isotope scattering (by Tamura's formula), relaxations, force constants and T-matrix", "steps": ["The defect's spin and starting structure were taken from a separate search of ours in VASP, among several structures.", "It was relaxed in r²SCAN in supercells of 80 and 160 sites, and from r²SCAN's structure in HSE06 and in PBEsol in 80, each at that method's own lattice constants, in a uniform background charge. Its distances and stretching constants are given for the large supercell in r²SCAN, and for the small one in the other two.", "In each of those, force constants were calculated for the guest and its first neighbours, and for any far-moved or spin-bearing atoms and their neighbours, by moves of ±0.02 Å, with symmetry used for equivalent atoms. In r²SCAN's small supercell that was done for the nearest 17 atoms, out to about the second neighbours, and every method takes the outer ones' part from there. In r²SCAN's large supercell it was also done for 4 atoms at the ends of the bonds beyond those that the strain weakens most, and every method takes their part from there. HSE06 and PBEsol take the change from the small supercell to the large one from r²SCAN. Further out, to about 9 Å, the change in the force constants comes from the defect's strain and the pure crystal's third-order constants.", "Each phonon's rate of scattering is the T-matrix's, which holds to all orders for one defect in an endless crystal (after Mingo and others, 2010). It's averaged over the defect's orientations, multiplied by the concentration, and added to the phonon's other rates. A rate that is given for a frequency is a weighted mean over the phonons within about 12% of it, each scaled to it as the fourth power (or within about 20% and as the square, for the pure crystal's). So near a sharp resonance it can be far from the rate at that very frequency. Mass and bonds interfere, so their separate parts don't add up to the whole. A resonance here is a frequency at which one scattering channel's phase shift rises through an odd multiple of π/2, where that channel scatters as strongly as it can. It may be sharp or very broad, and is counted only if the shift goes on by at least 0.1π before it falls back. The shifts are found with the crystal's spectrum smoothed over about 0.2% of its highest frequency, so a resonance that needs a sharper feature of that spectrum, such as a flat band's edge, isn't counted. In 200 tests on coarser grids of frequencies and wavevectors, 96% gave the same result within 3%. In the others the lowest resonance moved by up to 60%, or was found on only one grid.", "The pure crystal was relaxed in each method, at 0 K and with no thermal expansion. HSE06's was relaxed in r²SCAN with the hybrid's change in the forces and stress added, as found in a supercell of 80 atoms.", "Its harmonic force constants come from moving each atom by ±0.02 Å, in r²SCAN in a supercell of 160 atoms. HSE06's and PBEsol's are those, plus the method's own difference from r²SCAN in 80 atoms. Each supercell has one k-point, away from Γ, and a cutoff of 420 eV. The dipoles' long-range part has VASP's Born charges in PBEsol, and the electronic permittivity in r²SCAN from our DFT code. It's multiplied by 1.06 in HSE06 and 0.88 in PBEsol, as fitted to their distant force constants.", "Its third- and fourth-order constants were fitted to the forces in small, randomly shaken supercells, in r²SCAN and in PBEsol. HSE06 has no fit of its own. It takes r²SCAN's, with the third order multiplied by 1.03, the ratio of the two methods' cubic forces in one shaken supercell.", "The conductivity is the lattice's alone, with three-phonon, four-phonon and natural isotope scattering, and is a mean over directions unless one is named. Relaxation times were summed over a mesh of 343 wavevectors, except in the three lowest branches, which our own script summed over 6,000 distinct ones that crowd towards Γ. There the three- and four-phonon rates are interpolated, with the three-phonon ones near Γ calculated on meshes two and four times as fine. For longer waves than were calculated, both are taken to fall as the square of the frequency. What the full solution of the Boltzmann equation adds to the relaxation times' result was taken from a mesh of 125 wavevectors, and the tunnelling between branches was added."], "known_error": "This method missed our pass mark against measurements at 300 K. For 11 impurities that give few free carriers, r²SCAN's added thermal resistivity is typically off by a factor of 1.6, either way, where the mark was 1.5. The worst three are off by 2.5 to 3, and the conductivity itself typically by 22%. Of 21 pairs of their samples that differ clearly, 15 are in the right order. A twelfth impurity gave no result. No oxide is in that check. It's much worse for dopants that give free carriers. For five in Si, 3C-SiC and GaN, the measured added resistivity is typically four times r²SCAN's, and can be far more, probably because the carriers' own scattering is left out. So these values aren't those of a crystal with that many free carriers. The change in the force constants is cut off beyond the nearest atoms, in every method alike. Against r²SCAN's own forces for a frozen sound wave, on ten dopants, that put the bonds' part of the scattering off by about 10% in the middle of the acoustic band, and by a typical factor of 1.5 (2.7 at worst) at the lowest frequencies tested, either way. Against published calculations of 12 defects, r²SCAN's added resistivity is within 40% for nine. For three shallow dopants it's about two to four times smaller than theirs, which we haven't explained."}, "results": {"r²SCAN": {"mean_conductivity_at_300_K_without_free_carriers_W_per_m_K": {"pure": 12.9, "1e17 per cm³": 12.9, "1e18 per cm³": 12.8, "1e19 per cm³": 12.5, "1e20 per cm³": 10.3, "1e21 per cm³": 5.64}, "defects_per_cm3_that_lower_it_by": {"a tenth": 3.9e+19, "half": 6.7e+20}, "with_1e20_defects_per_cm3": {"fall_at_300_K_percent": 20, "added_thermal_resistivity_at_300_K_m_K_per_kW": 20, "conductivity_at_300_K_with_part_of_the_scattering_W_per_m_K": {"the change of mass alone": 12.5, "the change of the bonds alone": 10.7}, "other_conductivities_W_per_m_K": {"at 200 K": {"pure": 22.4, "with_defects": 15.6}, "at 400 K": {"pure": 9.29, "with_defects": 7.9}, "at 600 K": {"pure": 6.12, "with_defects": 5.53}, "with boundaries that limit free paths to 20 nm, at 300 K": {"pure": 3.85, "with_defects": 3.29}, "with boundaries that limit free paths to 100 nm, at 300 K": {"pure": 6.41, "with_defects": 5.1}, "with boundaries that limit free paths to 1000 nm, at 300 K": {"pure": 10.1, "with_defects": 7.89}}, "below_which_half_of_the_heat_is_carried_by_relaxation_times_at_300_K": {"frequency_THz": {"pure": 1.6}, "free_path_nm": {"pure": 140}}, "mean_scattering_rates_of_phonons_at_300_K_per_ns": {"0.5 THz": {"by_the_defects": 0.091, "by_their_mass_alone": 0.0033, "by_their_bonds_alone": 0.086, "in_the_pure_crystal": 4.0}, "1 THz": {"by_the_defects": 1.4, "by_their_mass_alone": 0.057, "by_their_bonds_alone": 1.3, "in_the_pure_crystal": 14}, "1.5 THz": {"by_the_defects": 8.5, "by_their_mass_alone": 0.34, "by_their_bonds_alone": 7.2, "in_the_pure_crystal": 30}, "2 THz": {"by_the_defects": 36, "by_their_mass_alone": 1.5, "by_their_bonds_alone": 26, "in_the_pure_crystal": 52}, "3 THz": {"by_the_defects": 93, "by_their_mass_alone": 12, "by_their_bonds_alone": 67, "in_the_pure_crystal": 110}, "4 THz": {"by_the_defects": 86, "by_their_mass_alone": 17, "by_their_bonds_alone": 72, "in_the_pure_crystal": 190}}}, "lowest_resonance": {"frequency_THz": 3.9}, "the_guest's_neighbours": [{"to": "2 O", "distance_Å": 2.18, "stretching_constant_eV_per_Å2": 7.3}, {"to": "2 O", "distance_Å": 2.19, "stretching_constant_eV_per_Å2": 5.8}, {"to": "2 O", "distance_Å": 2.2, "stretching_constant_eV_per_Å2": 7.3}], "In's_neighbours_in_the_pure_crystal": [{"to": "2 O", "distance_Å": 2.14, "stretching_constant_eV_per_Å2": 6.1}, {"to": "2 O", "distance_Å": 2.21, "stretching_constant_eV_per_Å2": 3.6}, {"to": "2 O", "distance_Å": 2.23, "stretching_constant_eV_per_Å2": 3.3}], "principal_stiffnesses_against_moving_that_atom_alone_eV_per_Å2": {"Er": [15.9, 20.5, 25.6], "In in the pure crystal": [12.9, 16.6, 19.3]}}, "HSE06": {"mean_conductivity_at_300_K_without_free_carriers_W_per_m_K": {"pure": 12.3, "1e17 per cm³": 12.3, "1e18 per cm³": 12.3, "1e19 per cm³": 12.0, "1e20 per cm³": 10.3, "1e21 per cm³": 6.11}, "defects_per_cm3_that_lower_it_by": {"a tenth": 5.3e+19, "half": 9.8e+20}, "with_1e20_defects_per_cm3": {"fall_at_300_K_percent": 16, "added_thermal_resistivity_at_300_K_m_K_per_kW": 16, "conductivity_at_300_K_with_part_of_the_scattering_W_per_m_K": {"the change of mass alone": 12.0, "the change of the bonds alone": 10.7}, "other_conductivities_W_per_m_K": {"at 200 K": {"pure": 21.1, "with_defects": 15.9}, "at 400 K": {"pure": 8.93, "with_defects": 7.87}, "at 600 K": {"pure": 5.99, "with_defects": 5.53}, "with boundaries that limit free paths to 20 nm, at 300 K": {"pure": 3.85, "with_defects": 3.34}, "with boundaries that limit free paths to 100 nm, at 300 K": {"pure": 6.29, "with_defects": 5.2}, "with boundaries that limit free paths to 1000 nm, at 300 K": {"pure": 9.77, "with_defects": 8.01}}, "below_which_half_of_the_heat_is_carried_by_relaxation_times_at_300_K": {"frequency_THz": {"pure": 1.6}, "free_path_nm": {"pure": 130}}, "mean_scattering_rates_of_phonons_at_300_K_per_ns": {"0.5 THz": {"by_the_defects": 0.057, "by_their_mass_alone": 0.0031, "by_their_bonds_alone": 0.053, "in_the_pure_crystal": 4.2}, "1 THz": {"by_the_defects": 0.89, "by_their_mass_alone": 0.053, "by_their_bonds_alone": 0.79, "in_the_pure_crystal": 14}, "1.5 THz": {"by_the_defects": 5.0, "by_their_mass_alone": 0.32, "by_their_bonds_alone": 4.0, "in_the_pure_crystal": 32}, "2 THz": {"by_the_defects": 21, "by_their_mass_alone": 1.4, "by_their_bonds_alone": 14, "in_the_pure_crystal": 55}, "3 THz": {"by_the_defects": 92, "by_their_mass_alone": 12, "by_their_bonds_alone": 67, "in_the_pure_crystal": 120}, "4 THz": {"by_the_defects": 88, "by_their_mass_alone": 17, "by_their_bonds_alone": 73, "in_the_pure_crystal": 210}}}, "lowest_resonance": {"frequency_THz": 4.0}, "the_guest's_neighbours": [{"to": "2 O", "distance_Å": 2.17, "stretching_constant_eV_per_Å2": 7.5}, {"to": "2 O", "distance_Å": 2.19, "stretching_constant_eV_per_Å2": 7.4}, {"to": "2 O", "distance_Å": 2.2, "stretching_constant_eV_per_Å2": 5.7}], "In's_neighbours_in_the_pure_crystal": [{"to": "2 O", "distance_Å": 2.13, "stretching_constant_eV_per_Å2": 5.9}, {"to": "2 O", "distance_Å": 2.21, "stretching_constant_eV_per_Å2": 3.4}, {"to": "2 O", "distance_Å": 2.22, "stretching_constant_eV_per_Å2": 3.3}], "principal_stiffnesses_against_moving_that_atom_alone_eV_per_Å2": {"Er": [16.3, 21.4, 26.3], "In in the pure crystal": [12.9, 16.7, 19.6]}}, "PBEsol": {"mean_conductivity_at_300_K_without_free_carriers_W_per_m_K": {"pure": 12.2, "1e17 per cm³": 12.2, "1e18 per cm³": 12.2, "1e19 per cm³": 11.9, "1e20 per cm³": 9.83, "1e21 per cm³": 5.45}, "defects_per_cm3_that_lower_it_by": {"a tenth": 4.1e+19, "half": 7.1e+20}, "with_1e20_defects_per_cm3": {"fall_at_300_K_percent": 19, "added_thermal_resistivity_at_300_K_m_K_per_kW": 20, "conductivity_at_300_K_with_part_of_the_scattering_W_per_m_K": {"the change of mass alone": 11.9, "the change of the bonds alone": 10.2}, "other_conductivities_W_per_m_K": {"at 200 K": {"pure": 21.1, "with_defects": 14.9}, "at 400 K": {"pure": 8.81, "with_defects": 7.53}, "at 600 K": {"pure": 5.85, "with_defects": 5.3}, "with boundaries that limit free paths to 20 nm, at 300 K": {"pure": 3.67, "with_defects": 3.14}, "with boundaries that limit free paths to 100 nm, at 300 K": {"pure": 6.1, "with_defects": 4.88}, "with boundaries that limit free paths to 1000 nm, at 300 K": {"pure": 9.62, "with_defects": 7.54}}, "below_which_half_of_the_heat_is_carried_by_relaxation_times_at_300_K": {"frequency_THz": {"pure": 1.5}, "free_path_nm": {"pure": 130}}, "mean_scattering_rates_of_phonons_at_300_K_per_ns": {"0.5 THz": {"by_the_defects": 0.098, "by_their_mass_alone": 0.0036, "by_their_bonds_alone": 0.094, "in_the_pure_crystal": 4.2}, "1 THz": {"by_the_defects": 1.6, "by_their_mass_alone": 0.063, "by_their_bonds_alone": 1.4, "in_the_pure_crystal": 14}, "1.5 THz": {"by_the_defects": 9.0, "by_their_mass_alone": 0.39, "by_their_bonds_alone": 7.4, "in_the_pure_crystal": 31}, "2 THz": {"by_the_defects": 38, "by_their_mass_alone": 1.7, "by_their_bonds_alone": 27, "in_the_pure_crystal": 56}, "3 THz": {"by_the_defects": 96, "by_their_mass_alone": 13, "by_their_bonds_alone": 71, "in_the_pure_crystal": 120}, "4 THz": {"by_the_defects": 83, "by_their_mass_alone": 17, "by_their_bonds_alone": 72, "in_the_pure_crystal": 190}}}, "lowest_resonance": {"frequency_THz": 3.8}, "the_guest's_neighbours": [{"to": "2 O", "distance_Å": 2.18, "stretching_constant_eV_per_Å2": 7.2}, {"to": "2 O", "distance_Å": 2.19, "stretching_constant_eV_per_Å2": 5.8}, {"to": "2 O", "distance_Å": 2.2, "stretching_constant_eV_per_Å2": 7.3}], "In's_neighbours_in_the_pure_crystal": [{"to": "2 O", "distance_Å": 2.14, "stretching_constant_eV_per_Å2": 5.8}, {"to": "2 O", "distance_Å": 2.21, "stretching_constant_eV_per_Å2": 3.5}, {"to": "2 O", "distance_Å": 2.23, "stretching_constant_eV_per_Å2": 3.3}], "principal_stiffnesses_against_moving_that_atom_alone_eV_per_Å2": {"Er": [15.5, 19.9, 25.1], "In in the pure crystal": [12.3, 15.7, 18.3]}}}, "agreement": "At 300 K, 1e20 of these defects per cm³ lower the mean conductivity by 20% in r²SCAN, 16% in HSE06 and 19% in PBEsol. So the methods roughly agree on the added resistivity, whose largest value is 1.27 times the smallest. Beside that of the In that it replaces, the guest's mean stiffness is 27% higher in r²SCAN, 30% higher in HSE06 and 31% higher in PBEsol. In every method the change of the bonds alone scatters more than that of mass. The lowest resonance is at 3.9 THz in r²SCAN, 4.0 THz in HSE06 and 3.8 THz in PBEsol.", "structure": {"host": {"cell_in_Å": {"r²SCAN": {"a": 10.176}, "HSE06": {"a": 10.151}, "PBEsol": {"a": 10.17}}, "sites_in_r²SCAN": [["In", "8a", 0.0, 0.0, 0.0], ["In", "24d", 0.2838, 0.0, 0.25], ["O", "48e", 0.0954, 0.1402, 0.6321]], "starting_structure": "a measured one from the Crystallography Open Database"}, "the_guest's_place_in_r²SCAN_as_fractions_of_the_cell": [0.305, 0.0, 0.25], "nearby_atoms_in_r²SCAN_in_Å_from_the_guest_with_x_along_a_and_y_in_the_plane_of_a_and_b": [["Er", 0.0, 0.0, 0.0], ["O", 0.94, -1.51, -1.26], ["O", 0.94, 1.51, 1.26], ["O", 0.62, 1.35, -1.61], ["O", 0.62, -1.35, 1.61], ["O", -2.07, 0.51, 0.56], ["O", -2.07, -0.51, -0.56], ["In", 2.02, 0.0, -2.6], ["In", 2.01, 2.58, -0.35], ["In", 2.01, -2.58, 0.36], ["In", 2.02, 0.0, 2.6], ["In", -0.49, 2.29, 2.65], ["In", -0.49, -2.29, -2.65], ["O", 3.31, 0.96, -1.11], ["O", 3.31, -0.96, 1.11]]}, "notes": {"on all the methods": ["These values are for this defect alone, spread at random, with no clusters or precipitates. The higher concentrations may be far more than the crystal can dissolve.", "A charged defect comes with free carriers or with other defects that balance its charge, and their own scattering is left out, as is any heat that carriers conduct. For a shallow dopant, the free carriers can scatter more than the dopant does.", "The charge's pull on the ions is included only within the supercell. In 16 tests in r²SCAN, carrying it on to 11 Å by Coulomb's law typically raised the added resistivity by about 10% (from −4 to +21%), so it's probably a little low here, unless other charges screen that pull. The rates at the lowest frequencies typically rose by half, and at most nearly threefold, while some others fell. In 56 more tests it moved the lowest resonance by over 10% in about a tenth, and at most by a factor of two.", "The 4f electrons of Er are held in the core, as many as Er³⁺ has.", "Spin–orbit coupling is left out.", "In r²SCAN, the added resistivity at 1e20 per cm³ changes by 3.2% without the finest mesh of wavevectors, by relaxation times, and by 0.21% if the second neighbours' own force constants come from the strain alone.", "The pure crystal's own force constants and scattering rates were calculated once beforehand, in 3,267 core-hours, which the runs below leave out.", "VASP prints its BRMIX warning once in a charged cell's first, rough run, since that starts from neutral atoms' density. That one is harmless."]}, "run_times": ["r²SCAN relaxation in VASP (80 atoms): 918 s on 16 vCPUs (AMD EPYC).", "r²SCAN force constants in VASP, 3 runs (80 atoms): 1,750 to 2,159 s each on 16 vCPUs (AMD EPYC, Intel Xeon).", "the change in the force constants, and the supercell's stability, 5 runs: 2 to 3 s each on 4 vCPUs (AMD EPYC, Intel Xeon).", "r²SCAN relaxation in VASP, 2 runs (160 atoms): 829 to 1,969 s each on 32 vCPUs (AMD EPYC, Intel Xeon).", "r²SCAN force constants in VASP, 9 runs (160 atoms): 1,684 to 17,011 s each on 32 vCPUs (AMD EPYC, Intel Xeon).", "the T-matrix, and the Boltzmann equation in phono3py, 3 runs: 288 to 326 s each on 16 vCPUs (AMD EPYC, Intel Xeon).", "the scattering's phase shifts, for any resonances, 3 runs: 78 to 125 s each on 16 vCPUs (Intel Xeon).", "HSE06 relaxation in VASP (80 atoms): 945 s on 32 vCPUs (AMD EPYC).", "HSE06 force constants in VASP, 7 runs (80 atoms): 1,924 to 13,120 s each on 32 vCPUs (AMD EPYC, Intel Xeon).", "PBEsol relaxation in VASP (80 atoms): 457 s on 16 vCPUs (AMD EPYC).", "PBEsol force constants in VASP (80 atoms): 2,304 s on 16 vCPUs (AMD EPYC)."]}